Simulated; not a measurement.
{"formula": "IrSbS", "space_group": "Pca2_1", "property": "relaxed structure and formation energy", "method": {"name": "r²SCAN", "program": "our DFT code", "known_error": "On compounds other than oxides and halides in our tests, it missed measured formation enthalpies by 0.06 eV per atom and volumes by 1.6% on average. Its competing phases and elements may have used any of our builds. Put on one zero, their energies agreed within 0.13 meV per atom in nine of ten, but about one magnetic run in fifty ended in another state."}, "notes": ["A learned potential took the relaxation's first steps, and DFT finished it. No distortion of lower symmetry was looked for, except any that an order of spins or orbitals brings, so the crystal may be unstable against one.", "The values with spin–orbit coupling rest on a further run, with no atom moved. All the others leave it out. In our tests on six compounds, our DFT code and VASP differed by 0.01 eV per atom on average in the coupling's effect on the formation energy.", "The hull is built from a list of measured and predicted phases of these elements, in the same method. Most of those were relaxed by a learned potential and then loosely by DFT, which in a few left the potential's cell as it was.", "In our tests the cohesive energies of 22 transition metals missed by 0.4 eV per atom on average, and a compound carries its elements' errors in proportion.", "The formation energy is relative to fcc Ir, rhombohedral Sb and orthorhombic S₈.", "The gap in r²SCAN is typically 20 to 30% too narrow, by our tests."], "values": {"formation_energy_eV_per_atom": -0.585, "energy_above_hull_meV_per_atom": 0, "cohesive_energy_eV_per_atom": 4.79, "band_gap_eV": 1.3, "gap_is_direct": false, "least_direct_gap_eV": 1.83, "density_g_per_cm3": 10.25, "volume_Å3_per_atom": 18.68, "magnetic_order": "none", "formation_energy_with_spin_orbit_eV_per_atom": -0.573, "band_gap_with_spin_orbit_eV": 1.27, "least_direct_gap_with_spin_orbit_eV": 1.72, "dimensions_of_bonding": 3, "is_polar": true, "nearest_neighbours_Å": {"Ir–S": 2.44, "Sb–S": 2.5}, "neighbours": {"Ir": "3 S (1 at 2.44, 1 at 2.47 and 1 at 2.49 Å) and 3 Sb (1 at 2.58, 1 at 2.60 and 1 at 2.61 Å)", "Sb": "1 S at 2.50 Å and 3 Ir (1 at 2.58, 1 at 2.60 and 1 at 2.61 Å) [2 more S at 3.39 to 3.47 Å]", "S": "3 Ir (1 at 2.44, 1 at 2.47 and 1 at 2.49 Å) and 1 Sb at 2.50 Å"}, "shortest_distances_of_other_pairs_Å": {"Sb–Sb": 3.43}, "lowest_mixture_of_other_formulas": [{"formula": "IrS2", "space_group": "Pnma", "share_of_atoms": 0.5, "formation_energy_eV_per_atom": -0.52, "structure_is_from": "the Materials Project"}, {"formula": "IrSb2", "space_group": "P2_1/c", "share_of_atoms": 0.5, "formation_energy_eV_per_atom": -0.434, "structure_is_from": "the Materials Project"}], "energy_above_that_mixture_meV_per_atom": -108}, "measured": ["Measured on IrSbS (pyrite type, P213): density 10.45 g/cm³ (298 K, ordered, X-ray density).", "Measured: volume 18.23 Å³/atom (diffraction)."], "structure": {"cell": {"a": 6.079, "b": 6.066, "c": 6.079}, "sites": [["Ir", "4a", 0.0093, 0.2347, 0], ["Sb", "4a", 0.1194, 0.6344, 0.1166], ["S", "4a", 0.118, 0.1266, 0.3795]], "relaxed_in": "r²SCAN", "before_relaxation": {"source": "a calculated one from the Materials Project", "space_group": "Pca2_1", "cell": {"a": 6.081, "b": 6.067, "c": 6.084}, "sites": [["Ir", "4a", 0.0098, 0.2349, 0], ["Sb", "4a", 0.1199, 0.6343, 0.1169], ["S", "4a", 0.1175, 0.1268, 0.3793]]}}, "notes_on_the_results": {"notes": ["Through its 3 S, Ir shares corners with 6 Ir (Ir–S–Ir 116 to 117°). That count leaves out Sb.", "Another structure of this formula, one from the Materials Project in space group P2_13, lies 2 meV per atom below the crystal, which counts as a tie, and has nearly the same volume.", "The relaxed crystal is itself among the listed phases, one from the Materials Project, and the Materials Project or the COD lists a sample in its space group.", "No moments survive from a start with parallel spins.", "The band gap is indirect, from a point near k = (0.4, 0.4, 0) to Γ. The least direct gap lies at a point near k = (0.03, 0.17, 0.03). Here k is in the reciprocal axes of the conventional cell."]}, "run_times": {"relaxation_and_ground_state": ["Our DFT code, r²SCAN single point, 3 runs (12 atoms): from 10 s (36 k-points) to 26 s (54 k-points, spin-polarised) on 4 vCPUs (AMD EPYC), summing to 58 s.", "Our DFT code, r²SCAN relaxation (12 atoms, 54 k-points, 6 steps): 24 s on 4 vCPUs (AMD EPYC).", "Our DFT code, r²SCAN single point with band energies (12 atoms, 54 k-points, bands at 84 k-points): 13 s on 16 vCPUs (AMD EPYC).", "Our DFT code, r²SCAN single point with band energies (12 atoms, 54 k-points, bands at 67 k-points): 28 s on 4 vCPUs (AMD EPYC).", "Our DFT code, r²SCAN+SOC single point with band energies (12 atoms, 36 k-points, bands at 16 k-points): 21 s on 16 vCPUs (AMD EPYC).", "Together these used 16 vCPU-minutes."]}}